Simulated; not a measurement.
{"formula": "Co4GeAs3", "space_group": "Pm", "property": "a calculation that gave no result", "of": {"calculation": "magnetocrystalline anisotropy", "settings": {"functional": "r2SCAN", "self-consistent": false}}, "method": {"name": "magnetocrystalline anisotropy, for the crystal as relaxed in r²SCAN", "program": "dft"}, "notes": ["The remaining notes are on the crystal's structure and ground state.", "r²SCAN puts the magnetic metals Cr, Fe and Co too low in energy beside many of their compounds, so one that has been made can seem unstable, most of all where that element is among its competing phases."], "caution": "The crystal's structure or ground state is in some doubt; see the notes after the results.", "structure": {"cell": {"a": 5.215, "b": 3.434, "c": 5.81, "beta": 90.13}, "sites": [["Co", "1a", 0, 0, 0], ["Co", "1a", 0.4971, 0, 0.9016], ["Co", "1b", 0.0017, 0.5, 0.3946], ["Co", "1b", 0.4956, 0.5, 0.4955], ["Ge", "1a", 0.7999, 0, 0.6106], ["As", "1a", 0.2993, 0, 0.2854], ["As", "1b", 0.1911, 0.5, 0.7791], ["As", "1b", 0.6999, 0.5, 0.1109]], "relaxed_in": "r²SCAN", "starting_structure": "a guess, made by putting other elements into another crystal's structure, and relaxing or resizing it with learned potentials"}, "ground_state": {"method": "r²SCAN", "program": "dft", "energy_above_hull_meV_per_atom": 3, "magnetic_order": "ferromagnetic", "kind_of_order_is_decided_in_this_method": false}, "notes_on_the_results": {"notes": ["The anisotropy is not settled, since the spins' response to spin–orbit coupling comes out unstable. An unstable response may be the method's fault, or the calculated collinear order may be no minimum.", "The remaining notes are on the crystal's structure and ground state.", "The magnetic order is undecided, since the lowest states are too close to rank with confidence. DFT often gives a metal weak moments that the real one lacks, so this one's may not be real."]}, "run_times": {"this_calculation": ["r²SCAN single point with force-theorem magnetic anisotropy, stopped by an error, 3 runs (8 atoms, 360 k-points, spin-polarised): 1.7 to 3.2 min each on 16 vCPUs (AMD EPYC), summing to 7.0 min."]}}